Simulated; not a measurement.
{"material": "amorphous SiO₂/largely crystalline HfO₂ with an oxide layer of 75% V and 25% Nb", "family": "dipole layers between amorphous silica and largely crystalline hafnia", "design": {"dopant": "V", "codopant": "Nb", "share": 25}, "added_cations_1e14_per_cm2": {"Nb": 1.81, "V": 5.44}, "method": "Learned potentials made this structure. NEP89 quenched the two films, and PET-MAD relaxed them, and then, with every mass set to 25 u, melted the middle of the stack at 5000 K, held it at 3200 K for 4.5 ps, cooled it to 1400 K in 9 ps and then to 100 K, and relaxed it. r²SCAN at 500 eV (PAW, Γ point, dipole correction) then relaxed it for up to 12 steps, towards 0.12 eV/Å. Atoms tagged 0 stayed where the potentials put them, and those tagged 2 moved as one body. The undoped stacks' and crystalline oxides' values were calculated beforehand in the DFT code, with the same PAW files. A threshold shift is the vacuum step of a blank, which is the same stack with a layer of HfO₂, less this stack's.", "check_against_measurements": "This method missed its check: for six elements, differences between mean shifts were 0.32 V off, where 0.25 was allowed and predicting no change gives 0.44. That supports a large change's direction, and not its size. The other quantities are unchecked. No measured shift was compared for Nb. No measured shift was compared for V.", "limits": "There is no silicon channel, gate metal or fixed charge, and the layer was put at the interface by hand. The potentials have no explicit long-range electrostatics. PET-MAD's energies favour large dipoles more than r²SCAN's do, so it probably exaggerates differences between layers. The slab's free faces can set its gap. The melt's height is fixed by an assumed volume for each oxide, which the added thickness mostly repeats.", "note": "This is one small glass. Its step scatters from glass to glass by 0.6 to 1.2 V, depending on the layer, so only the mean of many is a prediction. A state's shares are as the DFT code divides it among the atoms, and another division would give other shares.", "zero_of_the_shifts": "The blank only adds HfO₂ to HfO₂, which should shift nothing, yet its vacuum step lies 0.26 ± 0.05 V from that of the stack with no layer, for an unknown cause. So the zero of these shifts is unsure by about that much, and those from the blank were mostly more negative than the measured ones.", "threshold_shift_of_all_cells_V": {"mean": -0.271, "standard_error": 0.072, "cells": 125, "mean_from_the_stack_with_no_layer": -0.012}, "r2SCAN": {"vacuum_step_hafnia_less_silica_eV": -0.209, "slab_gap_eV": 1.183, "highest_filled_state_shares": {"Si": 0.0, "O": 0.95, "Hf": 0.05, "V": 0.0, "Nb": 0.0}, "lowest_empty_state_shares": {"Si": 0.01, "O": 0.25, "Hf": 0.0, "V": 0.73, "Nb": 0.01}, "threshold_shift_V": -1.575, "largest_force_left_eV_per_angstrom": 0.189, "dopants": {"Nb": {"effective_coordination_number": 5.81, "oxygen_bond_angstrom": 1.987, "share_of_its_oxygens_on_Si": 0.31, "share_of_its_oxygens_on_Hf": 0.38}, "V": {"effective_coordination_number": 3.78, "oxygen_bond_angstrom": 1.71, "share_of_its_oxygens_on_Si": 0.18, "share_of_its_oxygens_on_Hf": 0.5}}, "Si_O_Si_bridges": 43, "oxygens_on_one_Si": 10, "O_O_bonds": 0}, "structure_from_the_learned_potentials": {"cell_angstrom": [10.5, 10.5, 30.0], "elements": "Si Si Si O O Si O Si O O O O O Si O Si O Si O O O Si O O Si O O O O O Si Si Si O Si Si O Si O O O O Si O Si O O O O O Si Si O O O Si Si O O O Si O O Si O O O O O O O O O O Hf O Hf Hf Hf O O Hf O O O O O O Hf Hf O Hf Hf O O Hf Hf O O Hf Hf Hf O O O Hf O Hf O Hf Hf O O O O O Hf O O Hf O O O O O O O O O O Hf O O O O O Hf O O Hf O O O Hf V O O O O O O V O V O O O O O O O Nb V V O O O O V O Nb O", "tags": "0111111110000101010111011111001000110011111001111100000000010000100101112111222211211221122121221212212121112212111211221111212112112221212222211111111111111111111111111111", "positions_angstrom": [[6.223, 4.49, 6.609], [6.315, 4.17, 9.697], [8.635, 2.709, 10.994], [3.561, 2.836, 12.432], [9.15, 8.332, 12.764], [2.503, 5.744, 9.611], [1.204, 4.992, 8.994], [9.117, 7.072, 11.784], [1.184, 8.997, 11.765], [4.187, 0.811, 5.958], [7.568, 8.087, 6.06], [6.368, 3.982, 8.137], [7.666, 4.291, 5.861], [6.556, 5.757, 12.791], [9.73, 7.758, 7.541], [5.422, 0.111, 11.624], [4.166, 2.169, 8.153], [6.463, 0.698, 14.169], [9.373, 4.705, 7.795], [6.828, 2.052, 14.979], [4.707, 9.48, 12.54], [4.633, 7.897, 12.342], [4.89, 8.663, 6.413], [5.753, 7.155, 13.353], [8.756, 9.162, 14.107], [6.098, 5.733, 9.877], [4.861, 7.701, 10.773], [6.666, 9.935, 10.82], [3.679, 10.112, 8.252], [10.27, 10.38, 7.269], [7.423, 0.052, 9.503], [9.988, 9.17, 8.283], [6.169, 7.696, 6.869], [6.127, 0.39, 8.434], [5.258, 6.977, 9.381], [4.23, 3.964, 11.501], [9.416, 6.224, 5.512], [9.2, 7.764, 6.006], [9.97, 3.303, 10.23], [3.083, 4.816, 10.79], [7.909, 3.855, 16.406], [9.866, 7.604, 10.429], [0.895, 8.227, 10.334], [8.571, 9.499, 8.96], [10.389, 3.931, 8.808], [3.828, 6.353, 8.764], [8.188, 1.374, 10.136], [7.583, 3.864, 10.608], [1.979, 7.08, 10.331], [7.793, 10.4, 13.711], [9.216, 4.729, 6.165], [3.746, 9.859, 6.632], [6.428, 7.874, 8.493], [5.076, 3.48, 6.003], [2.205, 9.547, 6.091], [0.645, 10.102, 5.936], [0.906, 2.618, 6.266], [0.977, 9.071, 8.903], [0.717, 1.18, 5.464], [5.124, 3.289, 10.343], [3.995, 2.358, 6.532], [5.842, 6.102, 6.571], [2.51, 2.918, 6.14], [4.596, 0.791, 8.915], [4.414, 0.723, 10.516], [0.59, 2.769, 7.886], [10.373, 3.712, 5.589], [3.169, 7.412, 12.842], [10.183, 8.895, 5.24], [7.629, 6.444, 11.774], [5.842, 1.198, 12.735], [5.251, 4.935, 12.32], [9.916, 4.872, 22.937], [4.184, 1.441, 16.792], [7.754, 1.936, 17.424], [9.099, 2.234, 18.66], [1.167, 0.737, 23.23], [6.416, 8.645, 24.327], [2.912, 3.399, 24.33], [6.416, 10.119, 22.938], [1.125, 1.972, 14.016], [9.876, 1.87, 20.509], [6.415, 2.147, 22.745], [6.204, 6.291, 19.032], [9.963, 4.452, 14.682], [4.664, 2.102, 24.702], [1.165, 2.107, 24.703], [8.546, 3.51, 20.846], [6.631, 2.392, 20.578], [9.915, 3.401, 24.33], [2.917, 10.122, 22.944], [0.422, 0.862, 15.531], [6.412, 3.398, 24.329], [4.581, 8.553, 20.422], [1.166, 7.355, 24.703], [9.918, 8.65, 24.331], [4.984, 10.263, 19.439], [2.916, 2.149, 22.744], [3.258, 3.558, 15.319], [4.665, 0.735, 23.229], [4.663, 5.984, 23.223], [6.08, 7.774, 15.579], [6.418, 7.396, 22.74], [6.166, 8.83, 17.318], [8.161, 2.102, 24.701], [9.84, 5.098, 20.511], [4.074, 8.204, 15.566], [2.626, 2.417, 20.653], [8.166, 7.352, 24.696], [1.165, 5.989, 23.227], [6.402, 7.397, 20.672], [1.161, 4.549, 24.756], [8.147, 6.262, 21.081], [1.197, 1.042, 21.196], [6.4, 6.086, 16.349], [4.664, 4.544, 24.751], [7.616, 5.378, 17.828], [1.131, 6.152, 21.071], [9.921, 2.152, 22.746], [2.916, 8.648, 24.329], [0.86, 3.432, 20.393], [4.698, 6.109, 21.118], [9.419, 5.255, 18.658], [8.108, 0.992, 21.092], [8.164, 4.545, 24.752], [8.42, 7.564, 17.898], [9.918, 10.122, 22.943], [4.588, 3.375, 20.684], [2.998, 0.887, 19.309], [6.414, 4.869, 22.938], [2.813, 7.261, 20.514], [9.267, 1.896, 15.673], [4.667, 7.35, 24.696], [2.914, 7.399, 22.743], [9.926, 7.401, 22.744], [7.017, 9.147, 19.753], [8.164, 5.984, 23.225], [4.94, 0.881, 21.076], [2.912, 4.872, 22.941], [8.165, 0.734, 23.23], [4.668, 9.792, 24.754], [8.164, 9.794, 24.755], [1.168, 9.798, 24.76], [4.716, 4.886, 19.366], [3.114, 2.724, 16.91], [0.375, 0.372, 18.901], [0.913, 7.091, 14.228], [1.536, 2.165, 16.85], [5.576, 10.196, 15.099], [10.086, 5.824, 12.236], [1.767, 4.567, 13.333], [0.463, 5.424, 13.692], [3.393, 3.575, 18.365], [7.671, 9.021, 18.08], [10.13, 9.753, 14.688], [3.457, 1.114, 14.458], [1.866, 8.778, 19.485], [2.271, 9.528, 14.284], [8.707, 2.679, 12.636], [8.369, 10.419, 17.348], [1.726, 10.132, 16.686], [3.699, 9.961, 15.949], [1.822, 10.206, 18.566], [2.767, 2.524, 13.965], [3.218, 6.134, 19.017], [6.581, 3.786, 18.772], [7.939, 8.167, 15.047], [3.85, 9.644, 17.783], [1.761, 8.327, 13.317], [7.327, 4.848, 13.861], [8.334, 3.338, 14.569], [6.368, 1.203, 18.847]]}, "structure_after_r2SCAN": {"cell_angstrom": [10.5, 10.5, 30.0], "elements": "Si Si Si O O Si O Si O O O O O Si O Si O Si O O O Si O O Si O O O O O Si Si Si O Si Si O Si O O O O Si O Si O O O O O Si Si O O O Si Si O O O Si O O Si O O O O O O O O O O Hf O Hf Hf Hf O O Hf O O O O O O Hf Hf O Hf Hf O O Hf Hf O O Hf Hf Hf O O O Hf O Hf O Hf Hf O O O O O Hf O O Hf O O O O O O O O O O Hf O O O O O Hf O O Hf O O O Hf V O O O O O O V O V O O O O O O O Nb V V O O O O V O Nb O", "tags": "0111111110000101010111011111001000110011111001111100000000010000100101112111222211211221122121221212212121112212111211221111212112112221212222211111111111111111111111111111", "positions_angstrom": [[6.223, 4.49, 6.609], [6.314, 4.195, 9.7], [8.652, 2.737, 10.951], [3.551, 2.941, 12.479], [9.236, 8.509, 12.649], [2.512, 5.764, 9.61], [1.214, 4.994, 8.994], [9.171, 7.18, 11.76], [1.267, 9.074, 11.73], [4.187, 0.811, 5.958], [7.568, 8.087, 6.06], [6.368, 3.982, 8.137], [7.666, 4.291, 5.861], [6.611, 5.87, 12.754], [9.73, 7.758, 7.541], [5.464, 0.164, 11.619], [4.166, 2.169, 8.153], [6.645, 0.883, 14.091], [9.373, 4.705, 7.795], [6.958, 2.284, 14.836], [4.778, 9.548, 12.564], [4.699, 7.965, 12.363], [4.89, 8.663, 6.413], [5.844, 7.251, 13.343], [8.946, 9.376, 13.989], [6.098, 5.755, 9.875], [4.888, 7.752, 10.782], [6.694, 9.962, 10.816], [3.679, 10.112, 8.252], [10.27, 10.38, 7.269], [7.433, 0.065, 9.493], [9.988, 9.17, 8.283], [6.169, 7.696, 6.869], [6.127, 0.39, 8.434], [5.255, 7.004, 9.396], [4.26, 4.027, 11.541], [9.416, 6.224, 5.512], [9.2, 7.764, 6.006], [10.002, 3.301, 10.222], [3.131, 4.864, 10.781], [8.153, 4.083, 16.305], [9.905, 7.655, 10.384], [0.935, 8.262, 10.337], [8.571, 9.499, 8.96], [10.389, 3.931, 8.808], [3.833, 6.396, 8.757], [8.194, 1.4, 10.108], [7.616, 3.9, 10.563], [1.991, 7.092, 10.338], [8.01, 10.643, 13.632], [9.216, 4.729, 6.165], [3.746, 9.859, 6.632], [6.428, 7.874, 8.493], [5.076, 3.48, 6.003], [2.205, 9.547, 6.091], [0.645, 10.102, 5.936], [0.906, 2.618, 6.266], [0.977, 9.071, 8.903], [0.717, 1.18, 5.464], [5.146, 3.318, 10.383], [3.995, 2.358, 6.532], [5.842, 6.102, 6.571], [2.51, 2.918, 6.14], [4.596, 0.791, 8.915], [4.427, 0.736, 10.514], [0.59, 2.769, 7.886], [10.373, 3.712, 5.589], [3.226, 7.487, 12.844], [10.183, 8.895, 5.24], [7.683, 6.56, 11.724], [5.942, 1.286, 12.666], [5.305, 5.014, 12.323], [10.491, 5.17, 22.803], [4.356, 1.626, 16.764], [8.19, 2.262, 17.378], [9.641, 2.48, 18.498], [1.742, 1.036, 23.096], [6.991, 8.944, 24.193], [3.487, 3.697, 24.195], [6.991, 10.418, 22.804], [1.286, 1.982, 14.313], [10.413, 2.153, 20.393], [6.99, 2.445, 22.61], [6.801, 6.456, 18.976], [10.094, 4.644, 14.672], [5.239, 2.401, 24.568], [1.74, 2.406, 24.568], [9.094, 3.782, 20.695], [7.15, 2.606, 20.486], [10.49, 3.699, 24.195], [3.492, 10.42, 22.809], [0.386, 0.836, 15.881], [6.987, 3.696, 24.195], [5.226, 8.809, 20.195], [1.741, 7.654, 24.569], [10.494, 8.948, 24.197], [5.426, 10.536, 19.244], [3.491, 2.448, 22.61], [3.317, 3.67, 15.397], [5.24, 1.034, 23.095], [5.238, 6.282, 23.088], [6.336, 8.024, 15.616], [6.994, 7.694, 22.606], [6.684, 9.16, 17.309], [8.736, 2.401, 24.566], [10.391, 5.366, 20.373], [4.326, 8.379, 15.476], [3.157, 2.715, 20.509], [8.741, 7.651, 24.562], [1.74, 6.287, 23.092], [7.016, 7.654, 20.549], [1.736, 4.848, 24.622], [8.737, 6.542, 20.958], [1.75, 1.36, 21.061], [6.704, 6.344, 16.363], [5.239, 4.842, 24.616], [8.112, 5.608, 17.689], [1.72, 6.413, 20.922], [10.496, 2.45, 22.611], [3.491, 8.946, 24.195], [1.378, 3.724, 20.258], [5.256, 6.377, 20.976], [9.91, 5.523, 18.518], [8.658, 1.263, 20.956], [8.739, 4.843, 24.617], [8.933, 7.786, 17.59], [10.493, 10.42, 22.808], [5.168, 3.648, 20.618], [3.478, 1.038, 19.252], [6.99, 5.168, 22.803], [3.403, 7.465, 20.394], [9.414, 2.121, 15.545], [5.242, 7.649, 24.562], [3.489, 7.697, 22.608], [10.501, 7.7, 22.609], [7.848, 9.293, 19.622], [8.739, 6.282, 23.09], [5.514, 1.135, 20.912], [3.487, 5.17, 22.806], [8.74, 1.032, 23.095], [5.243, 10.091, 24.62], [8.739, 10.092, 24.621], [1.743, 10.096, 24.625], [5.259, 5.105, 19.269], [3.283, 2.875, 17.009], [0.797, 0.485, 18.928], [1.007, 7.272, 14.268], [1.733, 2.245, 17.036], [5.839, 10.366, 15.067], [10.167, 5.976, 12.254], [1.886, 4.738, 13.355], [0.591, 5.606, 13.698], [3.738, 3.691, 18.482], [8.286, 9.254, 17.929], [10.346, 9.929, 14.578], [3.719, 1.237, 14.459], [2.374, 8.946, 19.418], [2.469, 9.652, 14.219], [8.796, 2.773, 12.58], [9.105, 10.653, 17.146], [2.002, 10.206, 16.684], [3.925, 10.134, 15.843], [2.261, 10.374, 18.54], [2.846, 2.59, 14.072], [3.796, 6.354, 18.868], [7.106, 3.937, 18.648], [8.138, 8.384, 14.938], [4.243, 9.821, 17.652], [1.856, 8.467, 13.313], [7.444, 4.998, 13.8], [8.48, 3.489, 14.445], [6.904, 1.349, 18.702]]}, "run_times": ["melt and quench of 2 cells with the learned potential PET-MAD, 64 runs (172 atoms): 3,737 to 7,446 s each on 4 vCPUs (AMD EPYC, Intel Xeon).", "r²SCAN relaxation, 128 runs (172 atoms): 113 to 1,363 s each on 16 vCPUs (AMD EPYC, Intel Xeon).", "HSE06 single point, 4 runs (172 atoms): 660 to 1,230 s each on 16 vCPUs (AMD EPYC, Intel Xeon)."]}